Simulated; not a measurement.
{"formula": "TlInS2", "space_group": "R-3m", "property": "effective masses", "method": {"name": "r²SCAN without spin–orbit coupling or phonons, as the bare bands' conductivity masses, averaged over each edge's carriers at 300 K", "program": "The DFT code and BoltzTraP2 26.3.1", "known_error": "In our tests against HSE06 with spin–orbit coupling, r²SCAN's mean masses were 8% off for the electrons of 12 semiconductors and 13% off for the holes of nine, which were mostly too light."}, "notes": ["A carrier's mass is the harmonic mean over directions.", "The distance to the next band is the least at one k-point, among the states within 0.1 eV of the edge.", "Spin–orbit coupling on its heavy atoms can change the masses markedly.", "Coordinates of k are in the reciprocal axes of the conventional cell.", "The remaining notes are on the crystal's structure and ground state.", "The measured crystal that matches it was made under high pressure, and may be only metastable at normal pressure."], "caution": "The crystal's structure or ground state is in some doubt; see the notes after the results.", "structure": {"cell": {"a": 3.871, "c": 22.428}, "sites": [["Tl", "3a", 0, 0, 0], ["In", "3b", 0, 0, 0.5], ["S", "6c", 0, 0, 0.2307]], "relaxed_in": "r²SCAN", "starting_structure": "a measured one from the Crystallography Open Database"}, "values": {"electron_mass_mₑ": 0.27, "electron_masses_by_direction_mₑ": {"in the ab plane": 0.33, "along c": 0.2}, "electron_density_of_states_mass_mₑ": 0.6, "effective_density_of_conduction_states_at_300_K_per_cm3": 1.2e+19, "conduction_bottom_at": "zone-boundary point k = (0.5, 0, 0.5)", "distance_to_the_next_conduction_band_eV": 1.33, "hole_mass_mₑ": 0.39, "hole_masses_by_direction_mₑ": {"in the ab plane": 1.9, "along c": 0.15}, "hole_density_of_states_mass_mₑ": 0.95, "effective_density_of_valence_states_at_300_K_per_cm3": 2.3e+19, "valence_top_at": "zone-boundary point k = (0, 0, 1.5)", "distance_to_the_next_valence_band_eV": 0.94}, "ground_state": {"method": "r²SCAN", "program": "dft", "energy_above_hull_meV_per_atom": 0, "magnetic_order": "none"}, "notes_on_the_results": {"notes": ["The remaining notes are on the crystal's structure and ground state.", "Without spin–orbit coupling, a narrow gap in r²SCAN of a compound of Sb, Te, Hg or Tl can be too wide as well as too narrow."]}, "run_times": {"this_property": ["r²SCAN single point with band energies, 6 runs (4 atoms, 256 k-points): from 6 s (bands at 66 k-points) to 11 s (bands at 320 k-points) on 4 vCPUs (AMD EPYC), summing to 52 s.", "BoltzTraP2, band interpolation and Boltzmann transport (4 atoms, 2 bands, 745 irreducible k-points): 32 s on 4 vCPUs (AMD EPYC).", "Together these used 5.6 vCPU-minutes."]}}